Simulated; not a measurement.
{"formula": "CaC2O4", "space_group": "Pmna", "property": "infrared spectrum", "method": {"name": "r²SCAN, from the harmonic vibrations at Γ and the Born charges", "program": "dft", "known_error": "In our tests of r²SCAN on 200 measured infrared and Raman lines of 41 crystals, half of the frequencies were within 1.6% and nine in ten within 7%, soft ones worst, but no intensity was compared with a measurement."}, "notes": ["By symmetry, the optical modes are 12Ag + 9B1g + 9B2g + 12B3g, seen in Raman spectra alone; 12B1u + 12B2u + 7B3u, seen in infrared spectra alone; and 8Au, seen in neither.", "Only a few kinds of bond are examined in naming a mode's motion, so it may also stretch others.", "The lines are at their harmonic, transverse frequencies. Stability away from Γ wasn't calculated. Intensities are areas, averaged over directions and for a mole of the formula as it's written. A relative one has the largest as 100, and is null where symmetry forbids the line. Brackets give the direction of the field that is absorbed. Only the main shares of the kinetic energy are given.", "The remaining notes are on the crystal's structure and ground state.", "The gap in r²SCAN is typically 20 to 30% too narrow, by our tests."], "caution": "The crystal's structure or ground state is in some doubt; see the notes after the results.", "values": {"infrared_active_lines": 31, "strongest_line_cm-1": 1631, "its_intensity_km_per_mol": 1293, "total_intensity_km_per_mol": 4114, "highest_polar_longitudinal_frequency_cm-1": 1735, "lines": [{"frequency_cm-1": 56, "symmetry": "B1u (∥ c)", "relative_intensity": 0, "raman_active": false, "kinetic_energy": "O 45%, Ca 38%, C 17%", "motion": "shifts C₂O₄ groups"}, {"frequency_cm-1": 62, "symmetry": "B1g", "relative_intensity": null, "raman_active": true, "kinetic_energy": "O 89%", "motion": "turns C₂O₄ groups"}, {"frequency_cm-1": 77, "symmetry": "B1g", "relative_intensity": null, "raman_active": true, "kinetic_energy": "O 88%", "motion": "turns C₂O₄ groups"}, {"frequency_cm-1": 81, "symmetry": "B3u (∥ a)", "relative_intensity": 0, "raman_active": false, "kinetic_energy": "O 75%"}, {"frequency_cm-1": 82, "symmetry": "Au", "relative_intensity": null, "raman_active": false, "kinetic_energy": "O 72%, C 26%", "motion": "shifts C₂O₄ groups"}, {"frequency_cm-1": 82, "symmetry": "B2g", "relative_intensity": null, "raman_active": true, "kinetic_energy": "O 91%", "motion": "turns C₂O₄ groups"}, {"frequency_cm-1": 93, "symmetry": "B1u (∥ c)", "relative_intensity": 0, "raman_active": false, "kinetic_energy": "O 62%, C 29%", "motion": "shifts C₂O₄ groups"}, {"frequency_cm-1": 96, "symmetry": "B2u (∥ b)", "relative_intensity": 0, "raman_active": false, "kinetic_energy": "O 55%, Ca 24%, C 22%", "motion": "shifts C₂O₄ groups"}, {"frequency_cm-1": 103, "symmetry": "B2g", "relative_intensity": null, "raman_active": true, "kinetic_energy": "O 90%", "motion": "turns C₂O₄ groups"}, {"frequency_cm-1": 131, "symmetry": "B1g", "relative_intensity": null, "raman_active": true, "kinetic_energy": "Ca 64%, O 34%"}, {"frequency_cm-1": 131, "symmetry": "B2u (∥ b)", "relative_intensity": 0, "raman_active": false, "kinetic_energy": "O 58%, C 29%", "motion": "shifts C₂O₄ groups"}, {"frequency_cm-1": 143, "symmetry": "Au", "relative_intensity": null, "raman_active": false, "kinetic_energy": "O 90%", "motion": "bends C₂O₄ groups"}, {"frequency_cm-1": 153, "symmetry": "B3u (∥ a)", "relative_intensity": 0, "raman_active": false, "kinetic_energy": "O 98%", "motion": "bends C₂O₄ groups"}, {"frequency_cm-1": 153, "symmetry": "B3g", "relative_intensity": null, "raman_active": true, "kinetic_energy": "O 91%", "motion": "turns C₂O₄ groups"}, {"frequency_cm-1": 155, "symmetry": "Ag", "relative_intensity": null, "raman_active": true, "kinetic_energy": "O 71%, Ca 28%", "motion": "turns C₂O₄ groups"}, {"frequency_cm-1": 166, "symmetry": "B1u (∥ c)", "relative_intensity": 0, "raman_active": false, "kinetic_energy": "O 68%, C 29%", "motion": "shifts C₂O₄ groups"}, {"frequency_cm-1": 175, "symmetry": "Au", "relative_intensity": null, "raman_active": false, "kinetic_energy": "O 98%", "motion": "bends C₂O₄ groups"}, {"frequency_cm-1": 178, "symmetry": "B3u (∥ a)", "relative_intensity": 1, "raman_active": false, "kinetic_energy": "O 81%", "motion": "bends C₂O₄ groups"}, {"frequency_cm-1": 185, "symmetry": "B3g", "relative_intensity": null, "raman_active": true, "kinetic_energy": "Ca 50%, O 47%"}, {"frequency_cm-1": 198, "symmetry": "B1g", "relative_intensity": null, "raman_active": true, "kinetic_energy": "O 94%", "motion": "turns C₂O₄ groups"}, {"frequency_cm-1": 199, "symmetry": "Ag", "relative_intensity": null, "raman_active": true, "kinetic_energy": "O 77%, Ca 19%", "motion": "turns C₂O₄ groups"}, {"frequency_cm-1": 203, "symmetry": "B2g", "relative_intensity": null, "raman_active": true, "kinetic_energy": "O 68%, Ca 27%", "motion": "turns C₂O₄ groups"}, {"frequency_cm-1": 210, "symmetry": "Au", "relative_intensity": null, "raman_active": false, "kinetic_energy": "O 70%, C 24%", "motion": "shifts C₂O₄ groups"}, {"frequency_cm-1": 215, "symmetry": "B2u (∥ b)", "relative_intensity": 0, "raman_active": false, "kinetic_energy": "O 48%, Ca 32%, C 20%", "motion": "shifts C₂O₄ groups"}, {"frequency_cm-1": 215, "symmetry": "B2g", "relative_intensity": null, "raman_active": true, "kinetic_energy": "Ca 53%, O 44%"}, {"frequency_cm-1": 253, "symmetry": "B3g", "relative_intensity": null, "raman_active": true, "kinetic_energy": "O 53%, Ca 44%"}, {"frequency_cm-1": 255, "symmetry": "Au", "relative_intensity": null, "raman_active": false, "kinetic_energy": "Ca 87%"}, {"frequency_cm-1": 256, "symmetry": "Ag", "relative_intensity": null, "raman_active": true, "kinetic_energy": "Ca 79%, O 20%"}, {"frequency_cm-1": 259, "symmetry": "B3u (∥ a)", "relative_intensity": 11, "raman_active": false, "kinetic_energy": "Ca 49%, O 36%, C 15%"}, {"frequency_cm-1": 267, "symmetry": "B2g", "relative_intensity": null, "raman_active": true, "kinetic_energy": "O 78%, Ca 17%", "motion": "turns C₂O₄ groups"}, {"frequency_cm-1": 271, "symmetry": "B1g", "relative_intensity": null, "raman_active": true, "kinetic_energy": "O 66%, Ca 28%", "motion": "turns C₂O₄ groups"}, {"frequency_cm-1": 273, "symmetry": "B2u (∥ b)", "relative_intensity": 0, "raman_active": false, "kinetic_energy": "O 44%, Ca 40%, C 16%", "motion": "shifts C₂O₄ groups"}, {"frequency_cm-1": 276, "symmetry": "Ag", "relative_intensity": null, "raman_active": true, "kinetic_energy": "Ca 72%, O 27%"}, {"frequency_cm-1": 276, "symmetry": "B1u (∥ c)", "relative_intensity": 17, "raman_active": false, "kinetic_energy": "Ca 60%, O 31%"}, {"frequency_cm-1": 305, "symmetry": "B3g", "relative_intensity": null, "raman_active": true, "kinetic_energy": "Ca 94%"}, {"frequency_cm-1": 307, "symmetry": "B1u (∥ c)", "relative_intensity": 4, "raman_active": false, "kinetic_energy": "Ca 54%, O 37%"}, {"frequency_cm-1": 310, "symmetry": "B2u (∥ b)", "relative_intensity": 19, "raman_active": false, "kinetic_energy": "Ca 55%, O 36%"}, {"frequency_cm-1": 388, "symmetry": "B1u (∥ c)", "relative_intensity": 2, "raman_active": false, "kinetic_energy": "O 91%", "motion": "bends C₂O₄ groups"}, {"frequency_cm-1": 395, "symmetry": "B2u (∥ b)", "relative_intensity": 0, "raman_active": false, "kinetic_energy": "O 93%", "motion": "bends C₂O₄ groups"}, {"frequency_cm-1": 412, "symmetry": "B2u (∥ b)", "relative_intensity": 0, "raman_active": false, "kinetic_energy": "O 93%", "motion": "bends C₂O₄ groups"}, {"frequency_cm-1": 427, "symmetry": "B1u (∥ c)", "relative_intensity": 0, "raman_active": false, "kinetic_energy": "O 96%", "motion": "bends C₂O₄ groups"}, {"frequency_cm-1": 488, "symmetry": "B3u (∥ a)", "relative_intensity": 3, "raman_active": false, "kinetic_energy": "C 70%, O 30%", "motion": "bends C₂O₄ groups"}, {"frequency_cm-1": 491, "symmetry": "B3g", "relative_intensity": null, "raman_active": true, "kinetic_energy": "O 88%", "motion": "bends C₂O₄ groups"}, {"frequency_cm-1": 491, "symmetry": "Ag", "relative_intensity": null, "raman_active": true, "kinetic_energy": "O 88%", "motion": "bends C₂O₄ groups"}, {"frequency_cm-1": 495, "symmetry": "Au", "relative_intensity": null, "raman_active": false, "kinetic_energy": "C 68%, O 32%", "motion": "bends C₂O₄ groups"}, {"frequency_cm-1": 510, "symmetry": "B1u (∥ c)", "relative_intensity": 0, "raman_active": false, "kinetic_energy": "C 68%, O 32%", "motion": "bends C₂O₄ groups"}, {"frequency_cm-1": 510, "symmetry": "Ag", "relative_intensity": null, "raman_active": true, "kinetic_energy": "O 90%", "motion": "bends C₂O₄ groups"}, {"frequency_cm-1": 511, "symmetry": "B2u (∥ b)", "relative_intensity": 4, "raman_active": false, "kinetic_energy": "C 68%, O 32%", "motion": "bends C₂O₄ groups"}, {"frequency_cm-1": 521, "symmetry": "B3g", "relative_intensity": null, "raman_active": true, "kinetic_energy": "O 90%", "motion": "bends C₂O₄ groups"}, {"frequency_cm-1": 602, "symmetry": "B1g", "relative_intensity": null, "raman_active": true, "kinetic_energy": "O 83%, C 16%", "motion": "bends C₂O₄ groups"}, {"frequency_cm-1": 604, "symmetry": "B3g", "relative_intensity": null, "raman_active": true, "kinetic_energy": "O 82%, C 18%", "motion": "bends C₂O₄ groups"}, {"frequency_cm-1": 604, "symmetry": "Ag", "relative_intensity": null, "raman_active": true, "kinetic_energy": "O 82%, C 18%", "motion": "bends C₂O₄ groups"}, {"frequency_cm-1": 614, "symmetry": "B2g", "relative_intensity": null, "raman_active": true, "kinetic_energy": "O 82%, C 18%", "motion": "bends C₂O₄ groups"}, {"frequency_cm-1": 783, "symmetry": "B1u (∥ c)", "relative_intensity": 4, "raman_active": false, "kinetic_energy": "O 72%, C 28%", "motion": "bends C₂O₄ groups"}, {"frequency_cm-1": 783, "symmetry": "B3u (∥ a)", "relative_intensity": 6, "raman_active": false, "kinetic_energy": "O 73%, C 27%", "motion": "bends C₂O₄ groups"}, {"frequency_cm-1": 788, "symmetry": "B2u (∥ b)", "relative_intensity": 2, "raman_active": false, "kinetic_energy": "O 73%, C 27%", "motion": "bends C₂O₄ groups"}, {"frequency_cm-1": 789, "symmetry": "Au", "relative_intensity": null, "raman_active": false, "kinetic_energy": "O 73%, C 27%", "motion": "bends C₂O₄ groups"}, {"frequency_cm-1": 856, "symmetry": "B1g", "relative_intensity": null, "raman_active": true, "kinetic_energy": "C 89%", "motion": "bends C₂O₄ groups"}, {"frequency_cm-1": 857, "symmetry": "B2g", "relative_intensity": null, "raman_active": true, "kinetic_energy": "C 89%", "motion": "bends C₂O₄ groups"}, {"frequency_cm-1": 862, "symmetry": "B1g", "relative_intensity": null, "raman_active": true, "kinetic_energy": "C 88%", "motion": "bends C₂O₄ groups"}, {"frequency_cm-1": 862, "symmetry": "B2g", "relative_intensity": null, "raman_active": true, "kinetic_energy": "C 88%", "motion": "bends C₂O₄ groups"}, {"frequency_cm-1": 901, "symmetry": "B3g", "relative_intensity": null, "raman_active": true, "kinetic_energy": "O 70%, C 30%", "motion": "stretches C–C"}, {"frequency_cm-1": 903, "symmetry": "Ag", "relative_intensity": null, "raman_active": true, "kinetic_energy": "O 70%, C 30%", "motion": "stretches C–C"}, {"frequency_cm-1": 904, "symmetry": "B3g", "relative_intensity": null, "raman_active": true, "kinetic_energy": "O 71%, C 29%", "motion": "stretches C–C"}, {"frequency_cm-1": 907, "symmetry": "Ag", "relative_intensity": null, "raman_active": true, "kinetic_energy": "O 71%, C 29%", "motion": "stretches C–C"}, {"frequency_cm-1": 1342, "symmetry": "B3u (∥ a)", "relative_intensity": 21, "raman_active": false, "kinetic_energy": "O 56%, C 44%", "motion": "stretches C–O symmetrically"}, {"frequency_cm-1": 1344, "symmetry": "B1u (∥ c)", "relative_intensity": 5, "raman_active": false, "kinetic_energy": "O 56%, C 43%", "motion": "stretches C–O symmetrically"}, {"frequency_cm-1": 1347, "symmetry": "B2u (∥ b)", "relative_intensity": 15, "raman_active": false, "kinetic_energy": "O 56%, C 44%", "motion": "stretches C–O symmetrically"}, {"frequency_cm-1": 1353, "symmetry": "Au", "relative_intensity": null, "raman_active": false, "kinetic_energy": "O 56%, C 44%", "motion": "stretches C–O symmetrically"}, {"frequency_cm-1": 1457, "symmetry": "B3g", "relative_intensity": null, "raman_active": true, "kinetic_energy": "C 61%, O 39%", "motion": "stretches C–O symmetrically"}, {"frequency_cm-1": 1458, "symmetry": "Ag", "relative_intensity": null, "raman_active": true, "kinetic_energy": "C 61%, O 39%", "motion": "stretches C–O symmetrically"}, {"frequency_cm-1": 1465, "symmetry": "B3g", "relative_intensity": null, "raman_active": true, "kinetic_energy": "C 62%, O 38%", "motion": "stretches C–O symmetrically"}, {"frequency_cm-1": 1467, "symmetry": "Ag", "relative_intensity": null, "raman_active": true, "kinetic_energy": "C 62%, O 38%", "motion": "stretches C–O symmetrically"}, {"frequency_cm-1": 1625, "symmetry": "B1g", "relative_intensity": null, "raman_active": true, "kinetic_energy": "C 76%, O 24%", "motion": "stretches C–O antisymmetrically"}, {"frequency_cm-1": 1631, "symmetry": "B1u (∥ c)", "relative_intensity": 100, "raman_active": false, "kinetic_energy": "C 71%, O 29%", "motion": "stretches C–O antisymmetrically"}, {"frequency_cm-1": 1648, "symmetry": "B1u (∥ c)", "relative_intensity": 16, "raman_active": false, "kinetic_energy": "C 69%, O 31%", "motion": "stretches C–O antisymmetrically"}, {"frequency_cm-1": 1649, "symmetry": "B2u (∥ b)", "relative_intensity": 80, "raman_active": false, "kinetic_energy": "C 69%, O 31%", "motion": "stretches C–O antisymmetrically"}, {"frequency_cm-1": 1652, "symmetry": "B2g", "relative_intensity": null, "raman_active": true, "kinetic_energy": "C 75%, O 25%", "motion": "stretches C–O antisymmetrically"}, {"frequency_cm-1": 1655, "symmetry": "B3g", "relative_intensity": null, "raman_active": true, "kinetic_energy": "C 74%, O 26%", "motion": "stretches C–O antisymmetrically"}, {"frequency_cm-1": 1660, "symmetry": "Ag", "relative_intensity": null, "raman_active": true, "kinetic_energy": "C 74%, O 25%", "motion": "stretches C–O antisymmetrically"}, {"frequency_cm-1": 1721, "symmetry": "B2u (∥ b)", "relative_intensity": 4, "raman_active": false, "kinetic_energy": "C 68%, O 32%", "motion": "stretches C–O antisymmetrically"}]}, "structure": {"cell": {"a": 7.375, "b": 6.198, "c": 9.56}, "sites": [["Ca", "4h", 0, 0.0911, 0.1797], ["C", "4e", 0.3943, 0, 0], ["C", "4h", 0, 0.4335, 0.9307], ["O", "4h", 0, 0.2311, 0.9459], ["O", "4h", 0, 0.4667, 0.182], ["O", "8i", 0.1815, 0.0502, 0.3872]], "relaxed_in": "r²SCAN", "starting_structure": "a calculated one from the Materials Project"}, "ground_state": {"method": "r²SCAN", "program": "dft", "energy_above_hull_meV_per_atom": 70, "magnetic_order": "none"}, "notes_on_the_results": {"notes": ["The Born charges, as means over directions and each element's atoms, are 2.47 for Ca, 1.54 for C and −1.39 for O. A line's dipole needn't follow from the mean Born charges, since their principal values run from 0.32 to 3.10 for C and from −2.71 to −0.50 for O.", "The remaining notes are on the crystal's structure and ground state.", "The crystal's relaxation began in space group P2/m with 28 atoms in the primitive cell, and ended within 0.03 Å of the higher symmetry of space group Pmna.", "Learned potentials relaxed some other structures of this formula and put them higher, and DFT didn't calculate them, so one may still be lower."]}, "run_times": {"this_property": ["r²SCAN DFPT Γ-point phonons, permittivity and Born charges with their ground state (28 atoms, 24 k-points): 17 min on 16 vCPUs (AMD EPYC)."]}}